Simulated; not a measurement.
{"property": "XPS core-level shifts at a defect", "host": "In₀.₅Ga₀.₅As, with In and Ga in alternate (001) planes (the real alloy is mostly random)", "formula": "InGaAs2", "space_group": "P-4m2", "defect": "Be on a site of Ga next to Te on a site of As", "symbol": "Be_Ga–Te_As(0)", "charge": 0, "series": ["Core-level shifts of Be in In₀.₅Ga₀.₅As, with In and Ga in alternate (001) planes (the real alloy is mostly random)", "Core-level shifts of Te in In₀.₅Ga₀.₅As, with In and Ga in alternate (001) planes (the real alloy is mostly random)", "Core-level shifts of the host's atoms around a guest on a site of Ga next to Te on a site of As in In₀.₅Ga₀.₅As, with In and Ga in alternate (001) planes (the real alloy is mostly random)"], "method": "Every value is calculated by DFT, and not measured, in the plane-wave PAW program VASP 6.6.1. The cell has 216 sites, on a lattice from r²SCAN in our DFT code, with one mean-value k-point, a cutoff of 410 eV, a finer grid for the density than usual and the PAW files As_GW, Be_GW, Ga_GW, In and Te_GW. The In that gets a hole has In_d instead, whose d shell is in the valence, both with the hole and without, but not in the relaxation or the table of atoms. The start is the lowest state of this charge in an earlier search of many sites, shapes and spins, in r²SCAN and HSE06. Its relaxation is in the meta-GGA r²SCAN, as a closed shell. That state's bonds, charges and core levels are used to choose at most three atoms, within 5.5 Å of the defect. On that structure, r²SCAN, the screened hybrid HSE06 and the GGA PBEsol give each one's binding energy as the difference of two total energies (ΔSCF), without and with a whole core hole. Its electron leaves the cell, the valence electrons relax, and the atoms and the other core electrons are held. The hole has no spin, and there is no spin–orbit coupling. Such an energy holds a constant of the PAW file, so only its shift is given, from a reference in the same supercell. Our own code aligns each cell with the perfect one by its far atoms' core levels, and takes out the potential of a charged defect's images, as Kumagai and Oba's point charges (Phys. Rev. B 89, 195205) in the crystal's calculated static permittivity. Bader charges are from critic2, with the smooth valence density summed in the whole density's basins, so they can differ from all-electron ones. The warm-ups start from neutral atoms' density, which in a charged cell draws a harmless warning from VASP's mixer (BRMIX).", "definitions": "A positive shift is to a higher binding energy. It's that between two peaks of one sample, with one Fermi level, in the limit of few defects. A defect that moves the Fermi level also moves all the peaks together, which isn't counted. A charged defect's own potential is counted, with no screening by free carriers or by a nearby defect of the other sign. The initial-state part is from the Kohn–Sham core level in the ground state, and the screening part is the rest, which is negative where the electrons screen the hole better than at the reference. The final state is the one that an SCF with a closed shell reached, and there are no satellites, widths or intensities. Few atoms lie beside a dilute defect, so a shift doesn't show that its peak could be seen. A small v is a vacancy.", "lab_check": "This method missed its lab check, whose mark was a mean miss of 25%. On 36 shifts of a host's atom with one or two known bonds changed, r²SCAN's mean miss was 0.63 eV, or 56% of the measured shifts' mean size (59% in HSE06 and 52% in PBEsol). Of the 34 that were measured at 0.3 eV or more, it gave 33 the right sign and 1 almost no shift, but it gave the smaller shift of Si–H in silicon the wrong sign. All are lines of O, C, Si, Ge or As, so no metal's line was checked, and none was measured at a lone defect in a bulk crystal. They are of the same bond at a surface, at an interface or in a film, where its strain, screening and charge differ. Our shift was too large in 13 of the 14 where our defect was charged (mostly O–H), and too small in 15 of the 22 where it was neutral. On 6 shifts between two forms of a guest, mostly in heavily doped or implanted samples, r²SCAN's mean miss was 2.55 eV (89%), with every sign right. Most of that miss is from two shifts in SiO₂ between forms of opposite charge, which it made about 2.5 times too large.", "known_error": "In our tests in r²SCAN, a cell about twice as large moved 35 shifts at 16 charged defects by a mean 0.02 eV (1.5% of their mean size) and at most 0.08, and 12 shifts at 6 neutral ones by a mean 0.04 eV (6%) and at most 0.15, at a deep defect in silicon. A cutoff of 600 eV with harder PAW files for the light elements moved 20 shifts by a mean 0.01 eV (0.7%). Like atoms' core levels in the perfect cells differ by up to 0.04 eV, and mostly by under 0.01, so a shift of under 0.1 eV means little. Searching 61 defects again, with three times the random moves, found a lower state at 7 of their 183 stable charges (4%).", "notes": ["With one k-point, atoms that should be alike beside a deep defect in silicon can differ in their places and shifts, and the most shifted of them is the one given. This host's narrow gap probably gives it the same error.", "For Be 1s, r²SCAN's initial-state shifts are rough, and so are its screening parts. The whole shifts aren't affected."], "lines": [{"line": "Be 1s", "atom": "Be1", "which": "the defect's own Be", "neighbours_in_r²SCAN": "3 As at 2.27 to 2.29 Å and 1 Te at 2.56 Å", "Bader_charge_in_r²SCAN_e": 1.54, "against": "the line of Be_Ga(-1) in the same crystal", "shift_eV": {"r²SCAN": 0.43, "HSE06": 0.44, "PBEsol": 0.4}, "agreement_between_methods": "The three methods agree on the sign. They span 0.04 eV, or 9% of their mean size.", "alignment_and_images_included_in_r²SCAN_eV": 0.19, "reference_sites_in_r²SCAN": [{"neighbours": "4 As at 2.32 Å", "Bader_charge_e": 1.54}]}, {"line": "Te 3d", "atom": "Te2", "which": "the defect's own Te", "neighbours_in_r²SCAN": "1 Be at 2.56 Å, 1 Ga at 2.72 Å and 2 In at 2.84 Å", "Bader_charge_in_r²SCAN_e": -0.69, "against": "the line of Te_As(+1) in the same crystal", "shift_eV": {"r²SCAN": -0.31, "HSE06": -0.31, "PBEsol": -0.27}, "agreement_between_methods": "The three methods agree on the sign. They span 0.04 eV, or 13% of their mean size.", "parts_in_r²SCAN_eV": {"initial_state": -0.35, "screening": 0.04}, "alignment_and_images_included_in_r²SCAN_eV": -0.18, "reference_sites_in_r²SCAN": [{"neighbours": "2 Ga at 2.73 Å and 2 In at 2.85 Å", "Bader_charge_e": -0.53}]}, {"line": "In 3d", "atom": "In8", "which": "the In whose bonds the defect changes most, or one of several such, which is on or near a site of its own, 2.8 Å from the nearest part of the defect", "neighbours_in_r²SCAN": "3 As at 2.60 to 2.61 Å and 1 Te at 2.84 Å", "Bader_charge_in_r²SCAN_e": 0.7, "against": "the line of In in the perfect crystal", "shift_eV": {"r²SCAN": 0.21, "HSE06": 0.22, "PBEsol": 0.19}, "agreement_between_methods": "The three methods agree on the sign. They span 0.03 eV, or 15% of their mean size.", "parts_in_r²SCAN_eV": {"initial_state": 0.21, "screening": 0.0}, "alignment_and_images_included_in_r²SCAN_eV": 0.01, "reference_sites_in_r²SCAN": [{"neighbours": "4 As at 2.63 Å", "Bader_charge_e": 0.71}]}], "structure_in_r²SCAN": {"shape": "One Be lies on a 4-fold site of Ga, with 3 As at 2.27 to 2.29 Å and 1 Te at 2.56 Å. One Te lies on a 4-fold site of As, with 1 Be at 2.56 Å, 1 Ga at 2.72 Å and 2 In at 2.84 Å. Those two atoms are 2.56 Å apart.", "largest_force_eV_per_Å": 0.02, "triplet_above_the_closed_shell_at_this_structure_and_k_point_eV": 1.19, "nearest_and_most_shifted_atoms": {"columns": "atom, x, y and z (Å from the defect's middle), Bader charge (e), and initial-state shift (eV; As 3d, Be 1s, Ga 2p, In 3d and Te 3d) from its own site in the perfect crystal, or for one of the defect's own atoms from its reference. The initial-state shifts of Ga and In are rough here, with the d shell frozen, which has moved them by up to 0.6 eV, or more than their size", "rows": ["Be1 1.074 -0.005 0.698 +1.54 +0.36", "Te2 -1.074 0.005 -0.698 -0.69 -0.35", "As3 2.899 0.006 -0.659 -0.97 -0.24", "As4 0.924 -1.956 1.882 -0.96 -0.23", "As5 0.925 1.953 1.878 -0.96 -0.23", "Ga6 -3.399 0.000 0.706 +0.66 +0.23", "In7 -1.164 -2.209 -2.467 +0.70 +0.21", "In8 -1.164 2.221 -2.469 +0.70 +0.22", "Ga9 5.028 -0.001 0.584 +0.68 -0.09", "In10 2.949 -2.068 3.534 +0.70 -0.08", "In11 2.948 2.075 3.533 +0.70 -0.09", "As12 -3.248 2.096 1.984 -0.69 +0.05", "As13 -3.249 -2.095 1.983 -0.69 +0.05", "Ga14 0.927 -4.088 0.631 +0.68 -0.01", "Ga15 0.927 4.085 0.629 +0.68 -0.01", "In16 2.992 -2.026 -2.306 +0.71 -0.03", "As17 -3.277 2.078 -3.990 -0.69 +0.09"]}, "references": {"Be_Ga(-1)": "One Be lies on a 4-fold site of Ga, with 4 As at 2.32 Å.", "Te_As(+1)": "One Te lies on a 4-fold site of As, with 2 Ga at 2.73 Å and 2 In at 2.85 Å."}, "primitive_cell_Å": ["4.1530 0.0000 0.0000", "0.0000 4.1530 0.0000", "0.0000 0.0000 5.9224"], "supercell_matrix": [[3, -3, 0], [3, 3, 0], [0, 0, 3]], "nearest_image_Å": 17.6}, "run_times": ["r²SCAN relaxation in VASP, with core levels and a triplet's single point, 3 runs (216 atoms): 878 to 2,117 s each on 16 vCPUs (AMD EPYC, Intel Xeon).", "r²SCAN relaxation of the perfect cell in VASP, with core levels (216 atoms): 1,506 s on 16 vCPUs (AMD EPYC).", "r²SCAN single point in VASP, and its Bader charges in critic2, 4 runs (216 atoms): 838 to 1,068 s each on 16 vCPUs (AMD EPYC, Intel Xeon).", "r²SCAN single points without a core hole and with each, in VASP, from a semilocal warm-up, 6 runs (216 atoms): 1,099 to 2,804 s each on 16 vCPUs (AMD EPYC).", "HSE06 single point without a core hole, in VASP, from a semilocal warm-up, 6 runs (216 atoms): 2,045 to 3,449 s each on 16 vCPUs (AMD EPYC, Intel Xeon).", "HSE06 single point with a core hole, in VASP, from a semilocal warm-up, 7 runs (216 atoms): 2,270 to 3,336 s each on 16 vCPUs (AMD EPYC, Intel Xeon).", "PBEsol single points without a core hole and with each, in VASP, from a semilocal warm-up, 6 runs (216 atoms): 505 to 1,661 s each on 16 vCPUs (AMD EPYC, Intel Xeon).", "PBEsol single point without a core hole, in VASP, from a semilocal warm-up (216 atoms): 262 s on 16 vCPUs (AMD EPYC)."]}